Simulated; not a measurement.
{"formula": "ScSbSe3", "space_group": "P2_1/m", "property": "band gap", "method": {"name": "HSE06, without phonons or spin–orbit coupling, but for the values that name the coupling", "program": "dft", "known_error": "In our tests on 150 semiconductors to which it gave 1 to 4 eV, HSE06 missed the measured gap by 0.3 eV on average, and was up to about 1 eV too narrow in ionic ones."}, "notes": ["HSE06's band edges were sought on its k-mesh, at points where the ground state's bands lie at or near their edges, and where its own levels pointed to a narrower gap. So a place that symmetry doesn't fix is usually taken from those bands, and is only rough.", "The change that spin–orbit coupling makes to the gap is from HSE06 made self-consistent with it.", "Coordinates of k are in the reciprocal axes of the conventional cell."], "values": {"band_gap_eV": 1.13, "gap_type": "indirect", "valence_top_at": "zone-boundary point k = (0.5, 0, 0)", "conduction_bottom_at": "near k = (0, 0, 0.33)", "least_direct_gap_eV": 1.48, "least_direct_gap_at": "zone-boundary point k = (0.5, 0, 0)", "band_gap_with_spin_orbit_eV": 1.08, "least_direct_gap_with_spin_orbit_eV": 1.44}, "structure": {"cell": {"a": 7.007, "b": 3.888, "c": 9.657, "beta": 89.94}, "sites": [["Sc", "2e", 0.0688, 0.25, 0.326], ["Sb", "2e", 0.4195, 0.25, 0.7017], ["Se", "2e", 0.0876, 0.25, 0.8323], ["Se", "2e", 0.397, 0.25, 0.1587], ["Se", "2e", 0.7772, 0.25, 0.5095]], "relaxed_in": "r²SCAN+rVV10", "starting_structure": "a calculated one from the Alexandria database"}, "ground_state": {"method": "r²SCAN+rVV10", "program": "dft", "energy_above_hull_meV_per_atom": 27, "band_gap_eV": 0.79, "band_gap_with_spin_orbit_eV": 0.75, "magnetic_order": "none"}, "run_times": {"this_property": ["HSE06 single point with band energies, 2 runs (10 atoms): 16 s (18 k-points, bands at 3 k-points) and 36 s (72 k-points, bands at 2 k-points) on 16 vCPUs (AMD EPYC).", "HSE06+SOC single point with band energies (10 atoms, 18 k-points, bands at 3 k-points): 2.1 min on 16 vCPUs (AMD EPYC).", "Together these used 47 vCPU-minutes."]}}